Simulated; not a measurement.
{"formula": "Y3CuGeSe7", "space_group": "P6_3", "property": "point defect", "of": {"defect": "Se vacancy", "site": ["Se", "6c", 0.0938, 0.5724, 0.7456]}, "method": {"name": "HSE06 supercell at one k-point, with the atoms held where r²SCAN left them after a search in PBEsol, and corrected for its size", "program": "VASP 6.6.1, with our DFT code for the band gap and the permittivities, and pydefect 0.10.1 for the correction", "known_error": "Seven anion vacancies' levels were 0.5 eV from measured ones on average."}, "notes": ["Only the nearest neighbours are listed, so longer bonds may be left out.", "The remaining notes are on the crystal's structure and ground state.", "r²SCAN puts Cu's and Ag's filled d levels too high, so such a compound's gap is typically 0.6 to 1.1 eV too narrow, and can close."], "caution": "Some of these results are doubtful; see the notes after them.", "structure": {"cell": {"a": 10.267, "c": 6.18}, "sites": [["Y", "6c", 0.1406, 0.3573, 0], ["Cu", "2a", 0, 0, 0.4282], ["Ge", "2b", "1/3", "2/3", 0.5832], ["Se", "2b", "1/3", "2/3", 0.2038], ["Se", "6c", 0.0938, 0.5724, 0.7456], ["Se", "6c", 0.1064, 0.2615, 0.4491]], "relaxed_in": "r²SCAN", "starting_structure": "a calculated one from the Materials Project"}, "values": {"host_band_gap_eV": 2.06, "stable_charges": [2, 0], "further_charges_may_be_stable": true, "transition_levels": [{"charges": "+2/0", "above_valence_band_eV": 0.67, "below_conduction_band_eV": 1.39}]}, "ground_state": {"method": "r²SCAN", "program": "our DFT code", "energy_above_hull_meV_per_atom": 9, "magnetic_order": "none"}, "notes_on_the_results": {"notes": ["Charges from +2 to 0 were calculated, in a supercell of 48 atoms whose images lie 10.3 Å apart. There, at one mean-value k-point, away from Γ, VASP relaxed eight defect structures with PBEsol, and then, with r²SCAN, the best at each charge that the defect held. A relaxation stops, often at its first step in the second functional, once it is predicted to gain under 4 meV more in the first or 8 meV in the second, and that gain is counted. One that runs out of steps may have up to 50 meV left. The size correction (after Kumagai and Oba) uses a static permittivity of 16.2 to 16.9 by axis. Of three sites it is on the one that is lowest at a charge of +2, by 0.56 and 0.60 eV in PBEsol. Its other charges were started only there, and on another site its levels may differ.", "VASP then ran HSE06 on three of the defect's structures and on the perfect cell, with the atoms held. Those are the states that were stable in r²SCAN or might become so, and the hybrid hasn't tested any other charge. The valence-band top is the perfect cell's highest level, moved by r²SCAN's step from its k-point to the true top, and the gap of 2.1 eV is HSE06's by our DFT code.", "As the Fermi level rises through the gap, the defect's charge seems to go from +2 to 0. (+2/0) lies 0.67 eV above the valence-band top and 1.39 eV below the conduction-band bottom. It takes more than one electron at once (negative U), and there the charge +1 lies 0.39 eV higher. No negative state was found to be stable in the gap.", "Counting from the valence-band top, the study from r²SCAN's energies, in the same gap, has (+2/0) at 0.58 eV.", "At a charge of +2, one Ge atom nearby moves 1.1 Å away from the site, and then has 4 Se at 2.33 to 2.51 Å. At a charge of 0, its nearest Ge (at first 2.37 Å away) moves about 0.45 Å inwards.", "No run was made at a negative charge, since the search stops where PBEsol shows no level of the defect's own for more electrons, so such a state isn't ruled out.", "The study in r²SCAN has these doubts, which the hybrid hasn't tested. A separate search, for the crystal's doping limits, found this defect lower, with a formation energy at the valence-band top of 4.87 eV at a charge of −2, though perhaps on another site. So a stable charge or a level may be missing or wrong here."]}, "run_times": {"this_property": ["Our DFT code, r²SCAN single point (24 atoms, 36 k-points): 33 s on 4 vCPUs (AMD EPYC).", "Our DFT code, HSE06 single point with band energies (24 atoms, 45 k-points, bands at 2 k-points): 3.8 min on 32 vCPUs (AMD EPYC).", "Our DFT code, r²SCAN single point with band energies (24 atoms, 45 k-points, bands at 4 k-points): 33 s on 4 vCPUs (AMD EPYC).", "Our DFT code, r²SCAN DFPT Γ-point phonons, permittivity and Born charges with their ground state (24 atoms, 45 k-points, further k-points of its own for the field's response): 3.3 min on 16 vCPUs (AMD EPYC).", "pydefect, finite-size charge corrections, 10 runs: 2 to 3 s each on 4 vCPUs, summing to 25 s.", "Its runs, timed or not, include those on the perfect crystal, and the semilocal search for the defect's structures."]}}